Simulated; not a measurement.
{"formula": "SrNbRuAs2", "space_group": "I-4m2", "property": "plasma frequency and Fermi velocity", "method": {"name": "r²SCAN", "program": "The DFT code and BoltzTraP2 26.3.1", "known_error": "In our tests on 28 metals, its plasma frequencies missed the measured ones by 13% in the median and were mostly too high, most of all in the magnets Fe and FeSn, at 1.7 and 2.6 times the measured."}, "notes": ["BoltzTraP2 interpolated the bands from 525 irreducible k-points. The sums over the Fermi surface are at 300 K, without spin–orbit coupling. The plasma frequency is Drude's, unscreened. All electrons are taken to have one mean free path λ, which isn't calculated. Correlations that make electrons heavier are left out."], "values": {"plasma_frequency_eV": 2.66, "rms_fermi_velocity_1e5_m_per_s": 3.6, "resistivity_times_mean_free_path_1e-16_ohm_m2": 26.4, "lowest_plasma_frequency_eV": 1.05, "highest_plasma_frequency_eV": 3.17, "resistivity_times_mean_free_path_along_best_axis_1e-16_ohm_m2": 18.9, "resistivity_times_mean_free_path_along_worst_axis_1e-16_ohm_m2": 127}, "structure": {"cell": {"a": 3.981, "c": 13.396}, "sites": [["Sr", "2a", 0, 0, 0], ["Nb", "2c", 0, 0.5, 0.25], ["Ru", "2d", 0, 0.5, 0.75], ["As", "4e", 0, 0, 0.3705]], "relaxed_in": "r²SCAN", "starting_structure": "a calculated one from the Alexandria database"}, "ground_state": {"method": "r²SCAN", "program": "dft", "energy_above_hull_meV_per_atom": 108, "magnetic_order": "none"}, "notes_on_the_results": {"notes": ["The plasma frequency is 3.17 eV in the ab plane and 1.05 along c, with a root mean square of 2.66. On their own k-mesh, these sums have 0.44 states per eV and atom at the Fermi level.", "The resistivity times λ is 18.9 × 10⁻¹⁶ Ω m² in the ab plane and 127 along c, with a harmonic mean of 26.4."]}, "run_times": {"this_property": ["r²SCAN single point with band energies, 4 runs (5 atoms, 400 k-points): from 13 s (bands at 87 k-points) to 28 s (bands at 320 k-points) on 4 vCPUs, summing to 75 s.", "r²SCAN single point with band energies (5 atoms, 400 k-points, bands at 525 k-points): 7 s on 16 vCPUs (AMD EPYC).", "BoltzTraP2, band interpolation and Boltzmann transport, 3 runs (5 atoms, 4 bands): from 3 s (87 irreducible k-points) to 4 s (525 irreducible k-points) on 4 vCPUs (AMD EPYC), summing to 10 s.", "Together these used 7.5 vCPU-minutes."]}}